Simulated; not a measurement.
{"formula": "PdSe2", "space_group": "R-3m", "property": "optical response and colour of a metal", "method": {"name": "r²SCAN+rVV10", "program": "dft", "known_error": "In our tests on 21 metals, its reflectance near 633 nm missed the measured one by 4 percentage points in the median, but by 19 to 28 in copper, TiN and AuAl₂, and in an earlier test by 38 in VN."}, "notes": ["The spectrum is that of independent particles, without local fields or spin–orbit coupling. The free electrons' damping isn't calculated, but taken as 0.1 eV. The transitions between bands are smeared by 0.1 eV, and their lifetimes, which would smooth peaks and dips, are left out.", "A reflectance is a flat surface's at normal incidence, and the colour is that of its mirror reflection in daylight. They and ε are means over polarisations. The film is free-standing and has that mean ε, and the sunlight is AM1.5G. The sphere is far smaller than the wavelength, and a value for a range is a mean over photon energy. The dip is the lowest clear local minimum from 390 to 750 nm, and its place is only rough.", "Local fields would change ε most for light polarised perpendicular to its layers.", "The lowest plasmon is taken as the first energy at which ε₁ rises through zero with an ε₂ under 2, or under 5 if that zero is sharp. The strongest peak of energy loss can lie far higher."], "values": {"unscreened_plasma_energy_of_free_electrons_eV": 2.36, "polarisation_of_plasmon_and_onset": "along c", "lowest_plasmon_eV": 4.17, "interband_onset_eV": null, "width_of_clear_window_above_plasmon_eV": 0.0, "reflectance_percent": {"450 nm": 63, "550 nm": 58, "633 nm": 58, "650 nm": 58}, "permittivity_at_633_nm": {"ε1": 0.12, "ε2": 26}, "dip_in_reflectance": {"wavelength_nm": 400, "reflectance_percent": 58}, "interband_ε2": {"0.5 eV": 15, "0.75 eV": 30, "1 eV": 36, "1.25 eV": 37, "1.5 eV": 31, "2 eV": 26, "3 eV": 12, "5 eV": 2.9}, "colour_CIELAB": {"L*": 81, "a*": -2, "b*": -3, "C*": 3}, "sunlight_absorbed_by_an_opaque_piece_percent": 41, "daylight_through_a_10_nm_film_percent": 17, "width_of_hyperbolic_range_eV": 0.0, "absorption_of_a_small_sphere_in_water_um2_per_um3": {"400 to 700 nm": 14, "700 to 1350 nm": 3.8}, "mean_interband_ε2_from_800_to_2500_nm": 31}, "structure": {"cell": {"a": 3.71, "c": 31.655}, "sites": [["Pd", "3a", 0, 0, 0], ["Pd", "3b", 0, 0, 0.5], ["Se", "6c", 0, 0, 0.1252], ["Se", "6c", 0, 0, 0.2917]], "relaxed_in": "r²SCAN+rVV10", "starting_structure": "a calculated one from the Alexandria database"}, "ground_state": {"method": "r²SCAN+rVV10", "program": "dft", "energy_above_hull_meV_per_atom": 19, "magnetic_order": "none"}, "notes_on_the_results": {"notes": ["The plasmon is given for light polarised along c, since no other principal axis has a lower one. That polarisation's ε₁ first rises through zero at 0.34 eV, but with an ε₂ of 23 that is too damped to count as a plasmon. The lowest zero that is sharp, or has little loss, is the plasmon at 4.17 eV. By axis, the lowest plasmons are: 5.34 eV (a zero at 0.33 eV is too damped) across c and 4.17 eV (a zero at 0.34 eV is too damped) along c.", "Up to 8 eV, the mean ε₂ of the transitions between bands has local peaks of 36 at 1.2 eV and 4.4 at 4.6 eV. For light polarised along c, the ε₂ of the transitions between bands is already over 1 at 0.3 eV, the lowest energy that is looked at, so no onset is given. It is over 1 at the plasmon, so no clear window, in which it would stay under 1, opens there.", "At 633 nm, by axis, ε is −1.0 + 28i across c and 2.4 + 23i along c. Depending on the polarisation, it reflects 60% across c and 54% along c, a contrast of 5 points by the unrounded values.", "Between 0.5 and 5 eV, a small sphere of it in water absorbs with its most prominent peak at 4.83 eV, where its cross-section for each volume is 127 μm² per μm³ and ε is −2.1 + 2.5i for the polarisation that absorbs most. The sphere's plasmon needs ε₁ near −3.5 and a small ε₂.", "From 5.35 eV to 6.20 eV, ε₁ is negative for one polarisation and positive for another, and that is the widest of several such stretches. But to count as hyperbolic it has to be larger in size than ε₂ in both, and no such range is 0.05 eV wide. Within that stretch it comes nearest at 5.86 eV, where ε is 0.97 + 2.0i across c and −1.3 + 2.7i along c.", "The remaining notes are on the crystal's structure and ground state.", "The crystal's relaxation began in space group C2/m with 6 atoms in the primitive cell, and ended within 0.03 Å of the higher symmetry of space group R-3m.", "The crystal lies 19 meV per atom above another structure of this formula, one built by analogy with a form of PtSe₂, in space group P-3m1.", "Another structure of this formula, a measured one (COD 1539273) in space group Pbca, lies 11 meV per atom below the crystal."]}, "run_times": {"this_property": ["r²SCAN+rVV10 single point with independent-particle optics (6 atoms, 512 k-points, 128-point k-mesh for the optics, 98 bands, k·p interpolation between the k-points): 90 s on 4 vCPUs (AMD EPYC)."]}}